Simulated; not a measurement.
{"material": "amorphous SiO₂/largely crystalline HfO₂ with an oxide layer of 75% P and 25% Po", "family": "dipole layers between amorphous silica and largely crystalline hafnia", "design": {"dopant": "P", "codopant": "Po", "share": 25}, "added_cations_1e14_per_cm2": {"P": 5.44, "Po": 1.81}, "method": "Learned potentials made this structure. NEP89 quenched the two films, and PET-MAD relaxed them, and then, with every mass set to 25 u, melted the middle of the stack at 5000 K, held it at 3200 K for 4.5 ps, cooled it to 1400 K in 9 ps and then to 100 K, and relaxed it. r²SCAN in our DFT code at 500 eV (PAW, Γ point, dipole correction) then relaxed it for up to 12 steps, towards 0.12 eV/Å. Atoms tagged 0 stayed where the potentials put them, and those tagged 2 moved as one body. The undoped stacks' and crystalline oxides' values were calculated beforehand in our DFT code, with the same PAW files. A threshold shift is the vacuum step of a blank, which is the same stack with a layer of HfO₂, less this stack's. In trials with P alone, no chain of bonds joined the silica to the hafnia in 3 of 16 cells. The shift of such a cell is that of two separate faces with the oxide between them, and not of a bonded gate stack.", "check_against_measurements": {"summary": "This method missed its check against measured shifts twice. At first, against the stack with no layer, only three of La, Al, Y, Mg and Sc had the right sign, where four were asked. The blank was brought in after that, and Ti, Ta, Sr and three lanthanides were tried, the last with Y standing in for them in the melt. Differences between layers were then 0.32 V off (root mean square), where 0.25 was allowed and predicting no change gives 0.44. Against the blank, ten of the 11 shifts were too negative, and two of the three measured as positive weren't reproduced. The most negative shift was about twice the largest reported for it, and for the four new elements with negative measured shifts, differences were no better than predicting none. So the check supports a large change's direction, and not its size. Most measured doses are unknown, and two values are inferred from abstracts. The other elements, and the gap, thickness and energy, are unchecked.", "properties": {"threshold shift": {"bar": "missed, with differences between layers 0.32 V off, where 0.25 was allowed and predicting no change gives 0.44, and two of three measured positive shifts not reproduced", "least_change_taken_as_resolved": "0.75 V"}}}, "limits": "There is no silicon channel, gate metal or fixed charge, and the layer was put at the interface by hand. The potentials have no explicit long-range electrostatics. PET-MAD's energies favour large dipoles more than r²SCAN's do, so it probably exaggerates differences between layers. The slab's free faces can set its gap. The melt's height is fixed by an assumed volume for each oxide, which the added thickness mostly repeats.", "zero_of_the_shifts": "The blank only adds HfO₂ to HfO₂, which should shift nothing, yet its vacuum step lies 0.26 ± 0.05 V from that of the stack with no layer, for an unknown cause. So the zero of these shifts is unsure by about that much, and those from the blank were mostly more negative than the measured ones.", "cells": 121, "threshold_shift_V": {"mean": -1.216, "standard_error": 0.086}, "added_thickness_angstrom": {"mean": 3.725, "standard_error": 0.034}, "slab_gap_r2SCAN_plus_HSE06_opening_eV": {"mean": 3.538, "standard_error": 0.072}, "energy_per_cation_from_crystalline_oxide_eV": {"mean": -0.632, "standard_error": 0.033}, "single_cells_shifts_V": [-1.68, -2.14, -1.2, -1.41, -1.86, -1.29, -0.94, -0.66, -0.9, -1.64, -1.72, -1.83, -1.2, -3.67, -2.35, -0.77, -1.27, -2.49, 0.38, -1.35, 0.52, 1.23, 1.08, 0.48, -1.8, -1.09, -1.8, -0.95, -2.09, -0.15, -1.01, -2.08, -0.62, -1.45, -1.07, -1.16, 0.03, -1.73, -2.92, 0.95, -1.27, -1.12, -1.94, -1.22, 0.03, -0.07, -0.94, -1.47, -1.59, 0.03, 0.35, -1.16, 0.47, -0.15, -0.83, -1.49, -0.75, -0.72, -1.32, -1.12, -1.76, -0.79, -1.44, -1.77, -1.22, -0.38, -0.85, -0.62, -0.02, -4.04, -1.91, -0.16, -0.27, -1.32, -1.23, -0.74, -2.66, -1.94, -2.27, -3.07, -0.08, -1.39, -2.83, -0.76, -2.79, -1.92, -0.57, -0.8, -0.53, -1.35, -0.96, -0.53, -1.62, -2.16, -1.87, -2.38, -0.49, -2.64, -2.03, -1.88, -1.81, -0.17, -1.39, -0.94, -2.72, -1.07, -1.61, -1.59, -1.33, -2.02, 0.26, -0.81, -1.59, -0.51, -1.33, -2.07, -1.9, -1.21, 0.57, -2.03, -1.92], "report": "Means over 121 cells, each ± its standard error. Learned potentials melted, quenched and relaxed them, and r²SCAN relaxed their middles further.\nLeft out: 5 because the gap was under 0.2 eV; 2 because an atom of the melt reached an outer face.\nThreshold shift from the blank: −1.22 ± 0.09 V. Single cells scatter by 0.95 V, with quartiles of −1.83, −1.27 and −0.72 V.\nThat is a dipole of −0.44 ± 0.03 D for each added cation, counted positive where the hafnia's side is positive.\nFrom the stack with no layer, the shift would be −0.97 ± 0.09 V. The check against measurements didn't settle which zero is better.\nFormal ionic charges on the same atoms, with no electronic screening, would give −4.45 ± 0.44 V from the blank.\nIn 4 of the cells, HSE06 at fixed atoms moves the shift by −0.07 ± 0.02 V. That isn't included.\nNo measured shift was compared for P.\nNo measured shift was compared for Po.\nP: effective coordination number 3.9, with P–O bonds of 1.54 Å. Of its oxygens, 14% also bind Si and 63% Hf. Its depths have a standard deviation of 1.9 Å.\nPo: effective coordination number 3.6, with Po–O bonds of 2.08 Å. Of its oxygens, 25% also bind Si and 34% Hf. Its depths have a standard deviation of 1.8 Å.\nAgainst the stack with no layer, Si–O–Si bridges change by +0.9 ± 0.2 a cell, and oxygens on just one Si by −1.7 ± 0.4. Against the blank, whose HfO₂ itself opens about two bridges, they change by +3.0 ± 0.2 and −5.8 ± 0.4.\nThickness added to the stack with no layer: +3.72 ± 0.03 Å. The melt was held 3.59 Å taller, by an assumed 49.5 Å³ for each added cation with its oxygen, so this thickness mostly repeats an input.\nGap of the whole slab: 3.54 ± 0.07 eV, against 5.10 in the blank. It is r²SCAN's mean of 2.57 eV, plus the 0.96 eV that HSE06 adds in 4 of the cells.\nIn r²SCAN the highest filled state lies 95% on O, with 56% in the two unmelted outer layers. In r²SCAN the lowest empty state lies 47% on Po, 46% on O, with 4% in the two unmelted outer layers. A state's shares are as our DFT code divides it among the atoms, and another division would give other shares.\nEnergy to take in a cation from P₂O₅ (space group 62, relaxed in r²SCAN in VASP) and PoO₂ (space group 225, relaxed in r²SCAN in VASP): −0.63 ± 0.03 eV. It includes what the fast quench leaves in the glass.\nIn trials with P alone, no chain of bonds joined the silica to the hafnia in 3 of 16 cells. The shift of such a cell is that of two separate faces with the oxide between them, and not of a bonded gate stack.\nr²SCAN's root mean square force on the melted atoms was 0.41 eV/Å before it relaxed them. The largest force left in a cell has a median of 0.11 eV/Å, and is at most 2.65.", "run_times": ["melt and quench of 2 cells with the learned potential PET-MAD, 64 runs (171 atoms): 2,550 to 6,141 s each on 4 vCPUs (AMD EPYC, Intel Xeon).", "r²SCAN relaxation in our DFT code, 126 runs (171 atoms): 370 to 3,231 s each on 16 vCPUs (AMD EPYC, Intel Xeon).", "HSE06 single point in our DFT code, 4 runs (171 atoms): 713 to 1,000 s each on 16 vCPUs (AMD EPYC)."]}